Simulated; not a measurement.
{"formula": "C2H5N4Cl", "space_group": "P2_1", "property": "electric field gradients and quadrupole couplings", "method": {"name": "r²SCAN+rVV10", "program": "dft", "known_error": "In our tests on 74 crystals, 83 quadrupole couplings of various elements lay typically 10% from the measured ones, and within 25% four times in five, though small ones can be far off."}, "notes": ["The gradients are for atoms at rest. Vzz is the tensor's principal value of largest size. A coupling is the size of eQVzz/h, for the isotope's tabulated quadrupole moment Q (Stone, IAEA, INDC(NDS)-0833, 2021). A site's number counts its element's sites in the structure's order.", "Our tests had no ²H, and no ¹⁴N in a molecule. Where water or a CH₃, NH₃ or NH₄ group turns, a measured coupling is an average, and can be far smaller.", "The remaining notes are on the crystal's structure and ground state.", "In a crystal of molecules, the gap in r²SCAN+rVV10 was typically 35 to 45% narrower than by G₀W₀ in our tests."], "caution": "Some of these results are doubtful; see the notes after them.", "values": {"sites": {"C1": {"Vzz_1e21_V_per_m2": -2.85, "asymmetry": 0.19}, "C2": {"Vzz_1e21_V_per_m2": -2.89, "asymmetry": 0.24}, "H1": {"Vzz_1e21_V_per_m2": 2.82, "asymmetry": 0.07, "isotope": "2H", "quadrupole_coupling_size_MHz": 0.195, "highest_NQR_line_MHz": 0.15}, "H2": {"Vzz_1e21_V_per_m2": 2.68, "asymmetry": 0.08, "isotope": "2H", "quadrupole_coupling_size_MHz": 0.185, "highest_NQR_line_MHz": 0.143}, "H3": {"Vzz_1e21_V_per_m2": 2.33, "asymmetry": 0.18, "isotope": "2H", "quadrupole_coupling_size_MHz": 0.161, "highest_NQR_line_MHz": 0.128}, "H4": {"Vzz_1e21_V_per_m2": 3.09, "asymmetry": 0.2, "isotope": "2H", "quadrupole_coupling_size_MHz": 0.213, "highest_NQR_line_MHz": 0.171}, "H5": {"Vzz_1e21_V_per_m2": 3.0, "asymmetry": 0.19, "isotope": "2H", "quadrupole_coupling_size_MHz": 0.207, "highest_NQR_line_MHz": 0.166}, "N1": {"Vzz_1e21_V_per_m2": -5.38, "asymmetry": 0.65, "isotope": "14N", "quadrupole_coupling_size_MHz": 2.66, "highest_NQR_line_MHz": 2.43}, "N2": {"Vzz_1e21_V_per_m2": 5.04, "asymmetry": 0.34, "isotope": "14N", "quadrupole_coupling_size_MHz": 2.49, "highest_NQR_line_MHz": 2.08}, "N3": {"Vzz_1e21_V_per_m2": -12.2, "asymmetry": 0.99, "isotope": "14N", "quadrupole_coupling_size_MHz": 6.02, "highest_NQR_line_MHz": 6.0}, "N4": {"Vzz_1e21_V_per_m2": 7.86, "asymmetry": 0.87, "isotope": "14N", "quadrupole_coupling_size_MHz": 3.89, "highest_NQR_line_MHz": 3.76}, "Cl": {"Vzz_1e21_V_per_m2": 1.87, "asymmetry": 0.2, "Vzz_axis": "towards a neighbouring H", "isotope": "35Cl", "quadrupole_coupling_size_MHz": 3.7, "highest_NQR_line_MHz": 1.86}}}, "structure": {"cell": {"a": 4.969, "b": 7.049, "c": 7.39, "beta": 90.3}, "sites": [["C", "2a", 0.0472, 0, 0.354], ["C", "2a", 0.0664, 0.8299, 0.2649], ["H", "2a", 0.1771, 0.0647, 0.4535], ["H", "2a", 0.2104, 0.7151, 0.2698], ["H", "2a", 0.2678, 0.7125, 0.6818], ["H", "2a", 0.3164, 0.2446, 0.072], ["H", "2a", 0.333, 0.0865, 0.9013], ["N", "2a", 0.1512, 0.3255, 0.8459], ["N", "2a", 0.1766, 0.5824, 0.7119], ["N", "2a", 0.2127, 0.1827, 0.9672], ["N", "2a", 0.3026, 0.478, 0.8325], ["Cl", "2a", 0.4611, 0.4221, 0.3209]], "relaxed_in": "r²SCAN+rVV10", "starting_structure": "a measured one from the Crystallography Open Database"}, "ground_state": {"method": "r²SCAN+rVV10", "program": "dft", "energy_above_hull_meV_per_atom": 339, "magnetic_order": "none"}, "notes_on_the_results": {"notes": ["By Löwdin's projections, Cl's p orbital along the axis of Vzz holds 1.86 electrons, and the two across it 1.92 each on average. These counts move charge from anions to cations, so they compare only between sites with like neighbours, and to about 0.03 electron. In our tests an imbalance of under 0.2 electron followed the gradient poorly.", "Where the asymmetry is near 1, Vzz's sign and axis say little.", "The remaining notes are on the crystal's structure and ground state.", "Another structure of this formula, a measured one (COD 4504589) in space group P2_1/c, made of separate Cl and C₂H₅N₄ groups whose atoms are bonded differently, lies 57 meV per atom below the crystal."]}, "run_times": {"this_property": ["r²SCAN+rVV10 single point with electric field gradients (24 atoms, 144 k-points): 10 s on 16 vCPUs (AMD EPYC).", "r²SCAN+rVV10 single point (24 atoms, 144 k-points): 14 s on 16 vCPUs (AMD EPYC).", "Together these used 6.4 vCPU-minutes."]}}